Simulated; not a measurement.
{"formula": "HfRh5P", "space_group": "P4/mmm", "property": "optical response and colour of a metal", "method": {"name": "r²SCAN", "program": "dft", "known_error": "In our tests on 21 metals, its reflectance near 633 nm missed the measured one by 4 percentage points in the median, but by 19 to 28 in copper, TiN and AuAl₂, and in an earlier test by 38 in VN."}, "notes": ["The spectrum is that of independent particles, without local fields or spin–orbit coupling. The free electrons' damping isn't calculated, but taken as 0.1 eV. The transitions between bands are smeared by 0.1 eV, and their lifetimes, which would smooth peaks and dips, are left out.", "A reflectance is a flat surface's at normal incidence, and the colour is that of its mirror reflection in daylight. They and ε are means over polarisations. The film is free-standing and has that mean ε, and the sunlight is AM1.5G. The sphere is far smaller than the wavelength, and a value for a range is a mean over photon energy. The dip is the lowest clear local minimum from 390 to 750 nm, and its place is only rough.", "The lowest plasmon is taken as the first energy at which ε₁ rises through zero with an ε₂ under 2, or under 5 if that zero is sharp. The strongest peak of energy loss can lie far higher. Over 8 eV ε₁ often grazes zero, so the plasmon can be many eV wide, and another zero could have counted. Its energy hasn't been tested against measurement."], "values": {"unscreened_plasma_energy_of_free_electrons_eV": 4.77, "least_unscreened_plasma_energy_over_polarisations_eV": 4.67, "polarisation_of_plasmon_and_onset": "none, as they are those of the mean ε", "lowest_plasmon_eV": 16.7, "interband_onset_eV": null, "reflectance_percent": {"450 nm": 57, "550 nm": 51, "633 nm": 49, "650 nm": 50}, "permittivity_at_633_nm": {"ε1": 5.4, "ε2": 18}, "dip_in_reflectance": {"wavelength_nm": 630, "reflectance_percent": 49}, "interband_ε2": {"0.5 eV": 68, "0.75 eV": 51, "1 eV": 33, "1.25 eV": 27, "1.5 eV": 22, "2 eV": 19, "3 eV": 20, "5 eV": 13}, "colour_CIELAB": {"L*": 76, "a*": 2, "b*": -5, "C*": 5}, "sunlight_absorbed_by_an_opaque_piece_percent": 41, "daylight_through_a_10_nm_film_percent": 21, "width_of_hyperbolic_range_eV": 0.0, "absorption_of_a_small_sphere_in_water_um2_per_um3": {"400 to 700 nm": 11, "700 to 1350 nm": 5.2}, "mean_interband_ε2_from_800_to_2500_nm": 40}, "structure": {"cell": {"a": 3.902, "c": 6.714}, "sites": [["Hf", "1a", 0, 0, 0], ["Rh", "1c", 0.5, 0.5, 0], ["Rh", "4i", 0, 0.5, 0.2972], ["P", "1d", 0.5, 0.5, 0.5]], "relaxed_in": "r²SCAN", "starting_structure": "a calculated one from the Alexandria database"}, "ground_state": {"method": "r²SCAN", "program": "dft", "energy_above_hull_meV_per_atom": 13, "magnetic_order": "none"}, "notes_on_the_results": {"notes": ["The free electrons' plasma energy is 4.77 eV (4.7 across c and 5.0 along c). The mean ε₁ first rises through zero at 1.61 eV, but with an ε₂ of 21 that is too damped to count as a plasmon. The lowest zero that is sharp, or has little loss, is the plasmon at 16.70 eV.", "Up to 8 eV, the mean ε₂ of the transitions between bands has a local peak of 25 at 2.7 eV. It is already over 1 at 0.3 eV, the lowest energy that is looked at, so no onset is given. A clear window, in which it stays under 1 just above the plasmon, is looked for only where the plasmon lies under 5 eV.", "At 633 nm, by axis, ε is 8.1 + 21i across c and −0.20 + 14i along c. Depending on the polarisation, it reflects 50% across c and 48% along c, a contrast of 2 points.", "The absorption of a small sphere of it in water has no strong, clear peak between 0.5 and 5 eV, but rises to 41 μm² per μm³ by 5 eV. The sphere's plasmon needs ε₁ near −3.5 and a small ε₂.", "From 0.90 eV to 1.96 eV, ε₁ is negative for one polarisation and positive for another, and that is the widest of several such stretches. But to count as hyperbolic it has to be larger in size than ε₂ in both, and no such range is 0.05 eV wide. Within that stretch it comes nearest at 1.77 eV, where ε is 5.4 + 23i across c and −3.6 + 15i along c."]}, "run_times": {"this_property": ["r²SCAN single point with independent-particle optics (7 atoms, 576 k-points, 122 bands, k·p interpolation between the k-points): 1.7 min on 4 vCPUs (AMD EPYC)."]}}